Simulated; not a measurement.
{"formula": "La6Sb3As2P", "space_group": "C2/m", "property": "relaxed structure and formation energy", "method": {"name": "r²SCAN+rVV10", "program": "dft"}, "notes": ["A learned potential took the relaxation's first steps, and DFT finished it. No distortion of lower symmetry was looked for, except any that an order of spins or orbitals brings, so the crystal may be unstable against one.", "The values with spin–orbit coupling rest on a further run, with no atom moved. All the others leave it out.", "The hull is built from a list of measured and predicted phases of these elements, in the same method. Most of those were relaxed by a learned potential and then loosely by DFT, which in a few left the potential's cell as it was.", "The states at the Fermi level are averaged over about 0.1 eV.", "A label such as La1 counts that element's sites, in the structure's order.", "Our list of phases has no other structure of this formula, so none was compared."], "values": {"formation_energy_eV_per_atom": -1.653, "energy_above_hull_meV_per_atom": 22, "cohesive_energy_eV_per_atom": 5.27, "band_gap_eV": 0.0, "states_at_fermi_level_per_eV_per_atom": 0.07, "unenhanced_sommerfeld_coefficient_mJ_per_K2_per_mol_of_atoms": 0.16, "density_g_per_cm3": 6.02, "volume_Å3_per_atom": 31.71, "magnetic_order": "none", "formation_energy_with_spin_orbit_eV_per_atom": -1.657, "band_gap_with_spin_orbit_eV": 0.0, "states_at_fermi_level_with_spin_orbit_per_eV_per_atom": 0.08, "dimensions_of_bonding": 3, "is_polar": false, "nearest_neighbours_Å": {"La–P": 3.07, "La–As": 3.1, "La–Sb": 3.23}, "neighbours": {"La1": "1 P at 3.07 Å, 2 As at 3.10 Å and 3 Sb (2 at 3.23 and 1 at 3.25 Å)", "La2": "3 As (2 at 3.11 and 1 at 3.12 Å) and 3 Sb at 3.23 Å", "La3": "2 P at 3.08 Å, 1 As at 3.11 Å and 3 Sb (1 at 3.23 and 2 at 3.25 Å)", "Sb1 and Sb2": "6 La at 3.23 to 3.25 Å [octahedron, angles 86 to 93°]", "As": "6 La (2 at 3.10, 3 at 3.11 and 1 at 3.12 Å) [AsLa₆ octahedron]", "P": "6 La (2 at 3.07 and 4 at 3.08 Å) [PLa₆ octahedron]"}, "lowest_mixture_of_other_formulas": [{"formula": "LaSb", "space_group": "Fm-3m", "share_of_atoms": 0.5, "formation_energy_eV_per_atom": -1.52, "structure_is_from": "the Materials Project"}, {"formula": "LaAs", "space_group": "Fm-3m", "share_of_atoms": 0.333, "formation_energy_eV_per_atom": -1.834, "structure_is_from": "the Materials Project"}, {"formula": "LaP", "space_group": "Fm-3m", "share_of_atoms": 0.167, "formation_energy_eV_per_atom": -1.819, "structure_is_from": "the Materials Project"}], "energy_above_that_mixture_meV_per_atom": 22}, "structure": {"cell": {"a": 19.544, "b": 4.465, "c": 8.976, "beta": 103.67}, "sites": [["La", "4i", 0.1616, 0, 0.5904], ["La", "4i", 0.1698, 0, 0.0753], ["La", "4i", 0.4972, 0, 0.2621], ["Sb", "2a", 0, 0, 0], ["Sb", "4i", 0.3327, 0, 0.6661], ["As", "4i", 0.3338, 0, 0.1672], ["P", "2c", 0, 0, 0.5]], "relaxed_in": "r²SCAN+rVV10", "before_relaxation": {"source": "a calculated one from the Alexandria database", "space_group": "C2/m", "cell": {"a": 19.59, "b": 4.472, "c": 9, "beta": 103.84}, "sites": [["La", "4i", 0.1611, 0, 0.5905], ["La", "4i", 0.1699, 0, 0.0751], ["La", "4i", 0.4972, 0, 0.2631], ["Sb", "2a", 0, 0, 0], ["Sb", "4i", 0.3326, 0, 0.666], ["As", "4i", 0.3339, 0, 0.1672], ["P", "2c", 0, 0, 0.5]]}}, "notes_on_the_results": {"notes": ["Through its 2 As and 1 P, La1 shares edges with 3 La, and corners with 9 La (La–P/As–La 92 to 180°). Through its 3 As, La2 shares edges with 3 La, and corners with 9 La (La–As–La 92 to 180°). Through its 1 As and 2 P, La3 shares edges with 3 La, and corners with 9 La (La–P/As–La 92 to 180°). That count leaves out Sb.", "The formation energy is relative to double hcp La, rhombohedral Sb, grey As and black P (measured enthalpies usually start from red P or else from white P, which lies higher).", "No lower state came from starting with parallel spins.", "It has no gap, as the valence and conduction bands overlap, by at least 0.24 eV.", "With spin–orbit coupling it has no gap, as the valence and conduction bands overlap by at least 0.28 eV. Without it there is none, as they overlap by at least 0.24 eV. The two overlaps come from different k-points, so a change in them needn't all be the coupling's."], "on_the_method": {"known_error": "On compounds with a large volume per atom in our tests, it missed measured formation enthalpies by 0.06 eV per atom and volumes by 1.7% on average. Its competing phases and elements may have used any of our builds. Put on one zero, their energies agreed within 0.13 meV per atom in nine of ten, but about one magnetic run in fifty ended in another state."}}, "run_times": {"relaxation_and_ground_state": ["The learned potential PET-MAD, first guess at the structure, which DFT may not use (12 atoms): 10 s on 4 vCPUs (AMD EPYC).", "r²SCAN+rVV10 single point (12 atoms, 24 k-points, spin-polarised): 19 s on 4 vCPUs (AMD EPYC).", "r²SCAN+rVV10 single point, 4 runs (12 atoms): from 11 s (96 k-points, spin-polarised, light settings) to 21 s (270 k-points) on 16 vCPUs (AMD EPYC), summing to 55 s.", "r²SCAN+rVV10 relaxation (12 atoms, 120 k-points, 5 steps): 19 s on 16 vCPUs (Intel Xeon).", "r²SCAN+rVV10 single point with band energies, 2 runs (12 atoms, 135 k-points): 15 s (bands at 28 k-points) and 22 s (bands at 196 k-points) on 16 vCPUs (AMD EPYC).", "r²SCAN+rVV10 single point with density of states (12 atoms, 80 k-points, 640-point k-mesh for the density of states): 21 s on 16 vCPUs (AMD EPYC).", "r²SCAN+rVV10+SOC single point with density of states (12 atoms, 80 k-points, 640-point k-mesh for the density of states): 1.8 min on 16 vCPUs (AMD EPYC).", "r²SCAN+rVV10+SOC single point with band energies (12 atoms, 80 k-points, bands at 11 k-points): 37 s on 16 vCPUs (AMD EPYC).", "Together these used 75 vCPU-minutes."]}}